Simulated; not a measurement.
{"material": "amorphous SiO₂/largely crystalline HfO₂ with an oxide layer of 75% Po and 25% Ta", "family": "dipole layers between amorphous silica and largely crystalline hafnia", "design": {"dopant": "Po", "codopant": "Ta", "share": 25}, "added_cations_1e14_per_cm2": {"Po": 5.44, "Ta": 1.81}, "method": "Learned potentials made this structure. NEP89 quenched the two films, and PET-MAD relaxed them, and then, with every mass set to 25 u, melted the middle of the stack at 5000 K, held it at 3200 K for 4.5 ps, cooled it to 1400 K in 9 ps and then to 100 K, and relaxed it. r²SCAN at 500 eV (PAW, Γ point, dipole correction) then relaxed it for up to 12 steps, towards 0.12 eV/Å. Atoms tagged 0 stayed where the potentials put them, and those tagged 2 moved as one body. The undoped stacks' and crystalline oxides' values were calculated beforehand in the DFT code, with the same PAW files. A threshold shift is the vacuum step of a blank, which is the same stack with a layer of HfO₂, less this stack's.", "check_against_measurements": "This method missed its check: for six elements, differences between mean shifts were 0.32 V off, where 0.25 was allowed and predicting no change gives 0.44. That supports a large change's direction, and not its size. The other quantities are unchecked. No measured shift was compared for Po.", "limits": "There is no silicon channel, gate metal or fixed charge, and the layer was put at the interface by hand. The potentials have no explicit long-range electrostatics. PET-MAD's energies favour large dipoles more than r²SCAN's do, so it probably exaggerates differences between layers. The slab's free faces can set its gap. The melt's height is fixed by an assumed volume for each oxide, which the added thickness mostly repeats.", "note": "This is one small glass. Its step scatters from glass to glass by 0.6 to 1.2 V, depending on the layer, so only the mean of many is a prediction. A state's shares are as the DFT code divides it among the atoms, and another division would give other shares.", "zero_of_the_shifts": "The blank only adds HfO₂ to HfO₂, which should shift nothing, yet its vacuum step lies 0.26 ± 0.05 V from that of the stack with no layer, for an unknown cause. So the zero of these shifts is unsure by about that much, and those from the blank were mostly more negative than the measured ones.", "threshold_shift_of_all_cells_V": {"mean": -0.857, "standard_error": 0.063, "cells": 126, "mean_from_the_stack_with_no_layer": -0.587}, "r2SCAN": {"vacuum_step_hafnia_less_silica_eV": -1.409, "slab_gap_eV": 2.597, "highest_filled_state_shares": {"O": 0.87, "Si": 0.0, "Hf": 0.02, "Ta": 0.0, "Po": 0.1}, "lowest_empty_state_shares": {"O": 0.47, "Si": 0.01, "Hf": 0.03, "Ta": 0.02, "Po": 0.47}, "threshold_shift_V": -0.515, "largest_force_left_eV_per_angstrom": 0.395, "dopants": {"Po": {"effective_coordination_number": 4.17, "oxygen_bond_angstrom": 2.136, "share_of_its_oxygens_on_Si": 0.21, "share_of_its_oxygens_on_Hf": 0.62}, "Ta": {"effective_coordination_number": 6.07, "oxygen_bond_angstrom": 2.003, "share_of_its_oxygens_on_Si": 0.23, "share_of_its_oxygens_on_Hf": 0.69}}, "Si_O_Si_bridges": 44, "oxygens_on_one_Si": 8, "O_O_bonds": 0}, "structure_from_the_learned_potentials": {"cell_angstrom": [10.5, 10.5, 29.0], "elements": "O O O O O Si O Si O O O O Si O Si O Si O Si O O O O Si O Si Si Si O Si O O O Si O Si Si O Si Si O O Si O O Si O Si O O O O O O O Si Si O O O O Si O O O O O O Si O O Si O O O O Hf O Hf Hf Hf Hf O O O O O O O Hf O O O O O O Hf O Hf Hf O O O O O O Hf O O O O Hf O Hf O O O Hf O Hf O O O O Hf O O O O O Hf Hf Hf O O Hf Hf O O Hf O Hf Hf Hf Ta O Po O Po O O O O O O Po Po O Po Po O Ta O O O O O O O", "tags": "1110100010101001100111111110100100011111110100100011001110100000010000101121112222212122212111212212111121221121212122222211221222121111121121121111111111111111111111111", "positions_angstrom": [[4.15, 1.995, 9.85], [2.535, 7.466, 9.479], [6.346, 5.453, 11.593], [7.817, 4.798, 7.811], [0.715, 4.414, 11.717], [1.522, 1.25, 6.06], [5.402, 3.393, 7.554], [4.64, 0.647, 6.191], [6.611, 10.049, 12.998], [2.52, 8.545, 5.24], [3.754, 4.909, 9.51], [1.077, 5.396, 6.54], [4.51, 0.501, 9.29], [9.558, 6.74, 7.772], [8.636, 4.002, 6.654], [9.589, 0.993, 9.303], [3.655, 6.46, 10.095], [3.071, 0.876, 5.946], [10.462, 2.067, 8.413], [5.665, 10.35, 10.248], [1.77, 8.474, 12.79], [5.108, 7.08, 9.795], [9.858, 3.251, 15.343], [10.051, 5.56, 11.447], [9.149, 5.65, 12.798], [0.197, 8.431, 12.238], [6.331, 0.423, 11.652], [1.106, 8.886, 5.957], [7.594, 6.782, 9.543], [4.436, 5.568, 5.559], [0.708, 10.421, 5.497], [0.785, 2.915, 9.556], [4.964, 9.688, 5.557], [10.241, 6.297, 6.352], [1.336, 2.779, 5.454], [6.328, 8.45, 13.203], [5.613, 4.594, 12.779], [10.298, 1.855, 11.713], [4.014, 2.384, 11.435], [9.446, 0.695, 10.93], [3.511, 6.432, 11.698], [9.432, 5.135, 9.991], [2.011, 4.146, 6.087], [10.115, 9.752, 11.423], [1.316, 8.785, 7.584], [4.153, 4.334, 8.038], [2.39, 2.304, 11.718], [5.995, 3.208, 6.029], [0.04, 7.7, 5.574], [4.352, 5.691, 7.179], [0.15, 7.08, 11.298], [4.802, 8.329, 13.77], [7.597, 3.036, 5.924], [9.241, 5.176, 5.685], [3.135, 10.101, 9.289], [0.95, 2.883, 11.165], [6.432, 6.774, 10.66], [9.753, 3.099, 7.395], [6.636, 7.973, 11.698], [5.626, 4.54, 5.164], [3.855, 8.33, 7.479], [4.02, 8.399, 5.849], [4.667, 7.1, 5.113], [5.421, 1.825, 5.425], [1.115, 1.322, 7.605], [6.716, 3.634, 13.463], [2.792, 3.655, 7.44], [5.012, 0.698, 7.775], [2.661, 8.774, 8.501], [3.067, 4.83, 5.045], [4.448, 3.818, 11.96], [8.626, 5.834, 8.74], [3.849, 0.355, 18.254], [5.689, 5.565, 20.235], [2.233, 2.063, 23.954], [7.411, 8.243, 18.34], [5.747, 6.949, 18.574], [0.16, 5.83, 15.244], [7.483, 8.46, 23.527], [2.231, 5.874, 22.432], [0.482, 8.461, 23.53], [0.483, 3.21, 23.529], [7.483, 6.987, 22.139], [0.512, 8.052, 18.384], [0.482, 9.712, 21.945], [2.181, 3.121, 20.01], [0.483, 1.739, 22.139], [5.733, 7.315, 23.953], [0.483, 4.462, 21.947], [0.811, 4.113, 16.371], [9.23, 9.754, 23.9], [0.685, 5.457, 18.05], [2.236, 5.664, 20.258], [1.873, 1.921, 16.434], [9.231, 2.063, 23.953], [7.904, 5.297, 15.366], [3.983, 8.46, 23.53], [7.481, 1.738, 22.139], [3.99, 9.594, 19.836], [5.732, 5.874, 22.431], [9.251, 8.46, 20.0], [2.602, 4.511, 15.697], [5.841, 3.13, 19.586], [7.425, 0.633, 18.635], [2.232, 7.314, 23.955], [2.142, 8.405, 20.171], [5.731, 0.625, 22.429], [9.232, 7.313, 23.955], [5.629, 0.316, 20.38], [5.129, 1.419, 12.141], [3.98, 4.46, 21.948], [9.25, 1.517, 18.506], [7.482, 9.711, 21.943], [2.235, 1.611, 18.541], [3.98, 9.71, 21.946], [0.539, 0.26, 18.46], [2.23, 9.755, 23.903], [2.231, 0.625, 22.43], [0.482, 6.988, 22.14], [9.232, 0.625, 22.428], [5.732, 2.064, 23.954], [5.731, 4.506, 23.905], [5.661, 8.351, 20.074], [9.334, 5.69, 20.157], [7.482, 3.21, 23.53], [3.982, 1.738, 22.14], [3.868, 8.104, 18.328], [3.982, 6.986, 22.143], [7.48, 4.461, 21.946], [2.229, 4.505, 23.906], [7.584, 4.302, 19.712], [9.232, 5.874, 22.43], [7.326, 9.608, 19.884], [5.493, 6.898, 16.559], [3.802, 2.926, 18.18], [4.434, 5.272, 15.997], [3.958, 4.238, 19.766], [9.232, 4.503, 23.903], [2.197, 0.382, 20.308], [0.44, 4.242, 19.781], [5.733, 9.756, 23.902], [2.222, 6.96, 18.699], [9.093, 7.135, 18.417], [3.982, 3.209, 23.531], [9.1, 6.567, 14.548], [3.934, 0.404, 14.779], [8.291, 9.676, 15.517], [3.906, 5.566, 18.2], [1.944, 0.59, 14.93], [7.519, 5.739, 18.334], [9.035, 7.78, 16.299], [0.421, 2.914, 18.137], [6.422, 9.961, 16.146], [9.364, 0.376, 20.3], [7.862, 0.874, 11.266], [4.339, 8.947, 15.779], [7.743, 3.31, 15.32], [5.684, 3.703, 16.339], [2.503, 6.555, 13.481], [5.735, 1.997, 17.832], [2.099, 9.445, 16.021], [0.47, 9.467, 19.848], [9.214, 3.107, 19.985], [3.174, 7.099, 15.366], [4.762, 5.405, 13.94], [7.363, 7.772, 14.231], [9.86, 8.162, 13.593], [9.172, 0.63, 16.631], [7.818, 3.016, 17.809]]}, "structure_after_r2SCAN": {"cell_angstrom": [10.5, 10.5, 29.0], "elements": "O O O O O Si O Si O O O O Si O Si O Si O Si O O O O Si O Si Si Si O Si O O O Si O Si Si O Si Si O O Si O O Si O Si O O O O O O O Si Si O O O O Si O O O O O O Si O O Si O O O O Hf O Hf Hf Hf Hf O O O O O O O Hf O O O O O O Hf O Hf Hf O O O O O O Hf O O O O Hf O Hf O O O Hf O Hf O O O O Hf O O O O O Hf Hf Hf O O Hf Hf O O Hf O Hf Hf Hf Ta O Po O Po O O O O O O Po Po O Po Po O Ta O O O O O O O", "tags": "1110100010101001100111111110100100011111110100100011001110100000010000101121112222212122212111212212111121221121212122222211221222121111121121121111111111111111111111111", "positions_angstrom": [[4.079, 1.993, 9.856], [2.483, 7.477, 9.477], [6.378, 5.313, 11.212], [7.817, 4.798, 7.811], [0.58, 4.408, 11.749], [1.522, 1.25, 6.06], [5.402, 3.393, 7.554], [4.64, 0.647, 6.191], [6.708, 10.044, 12.831], [2.52, 8.545, 5.24], [3.729, 4.906, 9.503], [1.077, 5.396, 6.54], [4.472, 0.517, 9.273], [9.558, 6.74, 7.772], [8.636, 4.002, 6.654], [9.495, 1.054, 9.226], [3.566, 6.441, 10.118], [3.071, 0.876, 5.946], [10.462, 2.067, 8.413], [5.651, 10.377, 10.206], [1.479, 8.652, 12.685], [5.003, 7.116, 9.813], [9.814, 3.454, 14.868], [9.927, 5.55, 11.405], [8.908, 5.715, 12.639], [-0.029, 8.515, 12.049], [6.308, 0.499, 11.573], [1.106, 8.886, 5.957], [7.576, 6.854, 9.414], [4.436, 5.568, 5.559], [0.708, 10.421, 5.497], [0.777, 2.91, 9.568], [4.964, 9.688, 5.557], [10.241, 6.297, 6.352], [1.336, 2.779, 5.454], [6.216, 8.478, 13.016], [5.768, 4.565, 12.524], [10.278, 1.812, 11.679], [3.971, 2.395, 11.441], [9.34, 0.766, 10.827], [3.263, 6.332, 11.692], [9.376, 5.083, 9.959], [2.011, 4.146, 6.087], [9.917, 9.767, 11.162], [1.316, 8.785, 7.584], [4.153, 4.334, 8.038], [2.344, 2.357, 11.761], [5.995, 3.208, 6.029], [0.04, 7.7, 5.574], [4.352, 5.691, 7.179], [0.066, 7.061, 11.245], [4.661, 8.56, 13.412], [7.597, 3.036, 5.924], [9.241, 5.176, 5.685], [3.112, 10.107, 9.287], [0.903, 2.895, 11.174], [6.401, 6.757, 10.502], [9.753, 3.099, 7.395], [6.658, 7.867, 11.617], [5.626, 4.54, 5.164], [3.855, 8.33, 7.479], [4.02, 8.399, 5.849], [4.667, 7.1, 5.113], [5.421, 1.825, 5.425], [1.115, 1.322, 7.605], [6.894, 3.561, 13.108], [2.792, 3.655, 7.44], [5.012, 0.698, 7.775], [2.661, 8.774, 8.501], [3.067, 4.83, 5.045], [4.449, 3.819, 11.937], [8.626, 5.834, 8.74], [3.668, 0.643, 17.706], [5.457, 5.864, 19.734], [2.042, 2.369, 23.422], [7.233, 8.591, 17.765], [5.554, 7.219, 18.089], [0.134, 6.058, 14.764], [7.292, 8.766, 22.995], [2.04, 6.18, 21.9], [0.291, 8.768, 22.998], [0.292, 3.516, 22.997], [7.292, 7.293, 21.607], [0.308, 8.266, 17.961], [0.291, 10.018, 21.413], [1.995, 3.385, 19.538], [0.292, 2.045, 21.607], [5.542, 7.621, 23.421], [0.292, 4.768, 21.414], [0.794, 4.274, 15.837], [9.039, 10.06, 23.368], [0.678, 5.646, 17.496], [2.057, 5.954, 19.738], [1.733, 2.175, 15.907], [9.04, 2.369, 23.421], [7.86, 5.365, 15.213], [3.792, 8.766, 22.998], [7.29, 2.044, 21.607], [3.8, 9.868, 19.311], [5.54, 6.18, 21.899], [9.032, 8.758, 19.542], [2.527, 4.757, 14.936], [5.641, 3.425, 19.09], [7.287, 0.899, 18.077], [2.041, 7.62, 23.423], [1.984, 8.692, 19.642], [5.54, 0.931, 21.896], [9.041, 7.619, 23.422], [5.43, 0.649, 19.797], [5.095, 1.422, 12.124], [3.789, 4.766, 21.416], [9.082, 1.827, 18.037], [7.291, 10.017, 21.411], [2.012, 1.89, 18.055], [3.789, 10.016, 21.414], [0.33, 0.497, 17.92], [2.039, 10.061, 23.371], [2.04, 0.931, 21.898], [0.291, 7.294, 21.608], [9.041, 0.932, 21.896], [5.541, 2.37, 23.422], [5.54, 4.812, 23.373], [5.485, 8.66, 19.55], [9.197, 5.954, 19.618], [7.291, 3.516, 22.998], [3.791, 2.044, 21.608], [3.69, 8.4, 17.791], [3.791, 7.293, 21.611], [7.289, 4.767, 21.414], [2.038, 4.811, 23.374], [7.41, 4.528, 19.2], [9.041, 6.18, 21.898], [7.148, 9.915, 19.357], [5.348, 7.125, 16.102], [3.573, 3.199, 17.68], [4.413, 5.466, 15.486], [3.779, 4.527, 19.271], [9.04, 4.81, 23.37], [2.0, 0.657, 19.764], [0.295, 4.516, 19.273], [5.542, 10.062, 23.37], [2.052, 7.222, 18.164], [8.895, 7.39, 18.021], [3.791, 3.516, 22.998], [8.877, 6.722, 14.349], [3.528, 0.534, 14.25], [7.948, 9.833, 15.347], [3.742, 5.83, 17.694], [1.576, 0.688, 14.539], [7.302, 6.045, 17.92], [8.983, 7.841, 16.002], [0.271, 3.156, 17.644], [6.074, 10.418, 15.732], [9.181, 0.666, 19.781], [7.788, 1.072, 11.186], [4.057, 9.193, 15.337], [7.724, 3.381, 15.04], [5.517, 3.794, 15.926], [2.026, 6.636, 13.337], [5.423, 2.182, 17.406], [1.829, 9.619, 15.711], [0.283, 9.732, 19.344], [9.077, 3.371, 19.536], [3.025, 7.258, 14.979], [5.209, 5.54, 13.685], [7.131, 7.844, 14.176], [9.506, 8.329, 13.325], [8.944, 0.976, 16.038], [7.748, 3.344, 17.386]]}, "run_times": ["melt and quench of 2 cells with the learned potential PET-MAD, 64 runs (169 atoms): 2,143 to 4,948 s each on 4 vCPUs (AMD EPYC, Intel Xeon).", "r²SCAN relaxation, 128 runs (169 atoms): 543 to 2,041 s each on 16 vCPUs (AMD EPYC, Intel Xeon).", "HSE06 single point, 4 runs (169 atoms): 779 to 1,603 s each on 16 vCPUs (AMD EPYC)."]}